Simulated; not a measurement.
{"material": "amorphous SiO₂/largely crystalline HfO₂ with an oxide layer of 75% Ho and 25% Ce", "family": "dipole layers between amorphous silica and largely crystalline hafnia", "design": {"dopant": "Ho", "codopant": "Ce", "share": 25}, "added_cations_1e14_per_cm2": {"Ce": 1.81, "Ho": 5.44}, "method": "Learned potentials made this structure. NEP89 quenched the two films, and PET-MAD relaxed them, and then, with every mass set to 25 u, melted the middle of the stack at 5000 K, held it at 3200 K for 4.5 ps, cooled it to 1400 K in 9 ps and then to 100 K, and relaxed it. r²SCAN in our DFT code at 500 eV (PAW, Γ point, dipole correction) then relaxed it for up to 12 steps, towards 0.12 eV/Å. Atoms tagged 0 stayed where the potentials put them, and those tagged 2 moved as one body. The undoped stacks' and crystalline oxides' values were calculated beforehand in our DFT code, with the same PAW files. A threshold shift is the vacuum step of a blank, which is the same stack with a layer of HfO₂, less this stack's. The learned potential is poor for open 4f shells, so it melted Y in place of Ho, and only the DFT relaxation tells the two apart. There Ho is trivalent, with its 4f electrons held in the core, so their levels are left out of the gap.", "check_against_measurements": "This method missed its check: for six elements, differences between mean shifts were 0.32 V off, where 0.25 was allowed and predicting no change gives 0.44. That supports a large change's direction, and not its size. The other quantities are unchecked. No measured shift was compared for Ce. No measured shift was compared for Ho.", "limits": "There is no silicon channel, gate metal or fixed charge, and the layer was put at the interface by hand. The potentials have no explicit long-range electrostatics. PET-MAD's energies favour large dipoles more than r²SCAN's do, so it probably exaggerates differences between layers. The slab's free faces can set its gap. The melt's height is fixed by an assumed volume for each oxide, which the added thickness mostly repeats.", "note": "This is one small glass. Its step scatters from glass to glass by 0.6 to 1.2 V, depending on the layer, so only the mean of many is a prediction. A state's shares are as our DFT code divides it among the atoms, and another division would give other shares.", "caution": "Some of these results are doubtful; see the notes after them.", "zero_of_the_shifts": "The blank only adds HfO₂ to HfO₂, which should shift nothing, yet its vacuum step lies 0.26 ± 0.05 V from that of the stack with no layer, for an unknown cause. So the zero of these shifts is unsure by about that much, and those from the blank were mostly more negative than the measured ones.", "threshold_shift_of_all_cells_V": {"mean": -0.411, "standard_error": 0.067, "cells": 126, "mean_from_the_stack_with_no_layer": -0.133}, "r2SCAN": {"vacuum_step_hafnia_less_silica_eV": -0.999, "slab_gap_eV": 0.983, "highest_filled_state_shares": {"O": 0.95, "Si": 0.0, "Hf": 0.01, "Ho": 0.02, "Ce": 0.01}, "lowest_empty_state_shares": {"O": 0.04, "Si": 0.0, "Hf": 0.0, "Ho": 0.0, "Ce": 0.96}, "threshold_shift_V": -0.619, "largest_force_left_eV_per_angstrom": 0.099, "dopants": {"Ce": {"effective_coordination_number": 4.83, "oxygen_bond_angstrom": 2.21, "share_of_its_oxygens_on_Si": 0.55, "share_of_its_oxygens_on_Hf": 0.55}, "Ho": {"effective_coordination_number": 5.2, "oxygen_bond_angstrom": 2.227, "share_of_its_oxygens_on_Si": 0.38, "share_of_its_oxygens_on_Hf": 0.69}}, "Si_O_Si_bridges": 41, "oxygens_on_one_Si": 14, "O_O_bonds": 0}, "structure_from_the_learned_potentials": {"cell_angstrom": [10.5, 10.5, 29.0], "elements": "O O O O Si O Si O O O O O Si O O Si Si Si O Si Si O O O Si O Si O O Si O O O Si O O O O O Si Si O O Si O O O O O Si Si O O O O O O Si Si O Si O O O Si Si O O Si O O Si O O Hf Hf O O O O O O O O O Hf Hf O Hf O Hf Hf Hf Hf O O Hf O Hf O O O O O O O O Hf Hf O Hf Hf Hf O O O Hf O O O O O O Hf O Hf O O O O O O Hf Hf O O O Hf O O O O Hf Hf O O O O Ho O Ho Ce O Ho Ho O Ho Ce O O O O Ho O O", "tags": "101100001101111010111001000011101101111100010001011101000000111001010010112112121122211212111222212212111212222211222221211211111212212111122212111111111111111111111", "positions_angstrom": [[5.18, 9.85, 11.77], [8.443, 6.073, 7.696], [4.535, 7.887, 10.139], [8.458, 7.664, 12.751], [9.724, 2.888, 8.177], [2.887, 0.908, 7.881], [4.263, 3.494, 6.849], [10.034, 6.24, 5.686], [0.897, 9.026, 9.971], [2.737, 8.801, 11.716], [4.219, 4.968, 6.182], [9.385, 6.698, 10.193], [3.564, 1.798, 9.114], [2.25, 6.639, 10.19], [1.425, 1.78, 12.584], [7.697, 0.242, 5.707], [2.936, 9.33, 15.326], [8.454, 5.959, 6.062], [7.108, 1.237, 11.121], [2.589, 2.698, 11.876], [4.408, 8.405, 11.683], [3.634, 6.554, 8.044], [2.22, 6.694, 5.88], [5.754, 1.038, 14.687], [1.938, 1.7, 6.795], [7.77, 4.581, 5.472], [6.352, 8.117, 5.966], [4.83, 7.526, 5.822], [9.354, 5.269, 12.311], [5.919, 0.24, 10.614], [7.856, 4.696, 10.139], [3.028, 2.708, 6.093], [8.93, 8.893, 8.882], [8.909, 5.501, 9.164], [8.655, 2.882, 6.99], [9.21, 1.94, 9.468], [4.697, 7.259, 12.755], [4.516, 5.262, 10.307], [9.541, 0.465, 11.851], [8.722, 1.544, 10.983], [7.491, 9.409, 8.35], [9.236, 10.458, 5.263], [0.541, 7.594, 7.78], [1.626, 7.896, 10.909], [6.641, 9.567, 5.234], [3.904, 3.24, 8.442], [10.012, 4.357, 8.812], [6.68, 9.702, 9.671], [6.643, 8.289, 7.549], [3.819, 6.498, 9.635], [8.052, 4.353, 11.738], [6.987, 7.972, 15.202], [7.672, 0.173, 7.341], [9.721, 8.006, 15.078], [0.144, 10.117, 7.548], [0.609, 8.67, 5.379], [5.844, 3.1, 6.678], [0.024, 8.908, 8.628], [0.727, 7.261, 6.18], [7.322, 1.73, 5.154], [9.499, 6.838, 11.84], [2.58, 2.107, 10.349], [0.479, 7.522, 12.024], [1.306, 0.767, 5.623], [0.179, 10.134, 5.918], [8.355, 8.289, 14.314], [0.671, 2.4, 7.596], [8.806, 2.886, 11.996], [3.73, 6.478, 6.446], [7.495, 7.1, 5.42], [4.86, 1.046, 9.701], [7.357, 3.101, 6.061], [5.264, 8.906, 20.042], [4.574, 3.579, 18.201], [7.382, 7.178, 23.417], [0.445, 3.744, 19.698], [0.024, 0.184, 14.604], [8.53, 1.928, 23.845], [4.864, 5.494, 20.192], [8.856, 3.679, 22.032], [7.077, 2.193, 19.105], [0.057, 6.795, 17.719], [3.28, 5.424, 23.843], [0.882, 3.675, 21.84], [0.843, 8.927, 23.798], [6.416, 0.229, 19.64], [1.175, 1.414, 15.838], [8.531, 8.926, 23.846], [5.961, 3.69, 19.708], [6.131, 3.68, 21.833], [1.032, 7.143, 15.864], [0.891, 0.3, 19.609], [0.799, 7.08, 19.611], [7.382, 3.678, 23.419], [3.286, 8.931, 23.842], [6.09, 8.929, 23.787], [4.722, 8.93, 22.312], [0.58, 5.59, 14.925], [9.974, 8.928, 22.323], [3.285, 1.928, 23.841], [2.852, 10.386, 19.184], [3.601, 3.678, 22.024], [8.159, 10.355, 19.094], [4.787, 4.603, 14.716], [0.141, 8.976, 20.066], [3.606, 7.179, 22.032], [4.489, 8.978, 15.76], [4.721, 1.93, 22.312], [7.385, 0.177, 23.419], [0.841, 1.93, 23.8], [9.973, 1.929, 22.324], [2.135, 3.677, 23.422], [3.617, 1.748, 18.602], [7.283, 5.116, 19.413], [8.854, 7.181, 22.027], [6.085, 5.429, 23.789], [2.135, 7.178, 23.423], [6.132, 7.177, 21.831], [0.884, 7.181, 21.838], [9.642, 3.839, 18.183], [3.605, 0.181, 22.025], [1.976, 2.355, 19.429], [2.669, 7.614, 19.122], [2.14, 0.178, 23.424], [3.102, 1.582, 16.731], [6.295, 7.06, 19.677], [7.861, 9.84, 14.101], [5.35, 10.476, 17.847], [4.889, 1.828, 20.235], [0.837, 5.432, 23.791], [2.678, 0.279, 14.587], [8.528, 5.431, 23.842], [4.719, 5.428, 22.314], [3.833, 8.888, 18.101], [6.089, 1.931, 23.786], [0.421, 0.873, 17.687], [9.988, 5.544, 20.238], [8.642, 5.736, 17.987], [2.95, 6.511, 16.423], [8.858, 0.178, 22.033], [0.884, 0.177, 21.843], [6.133, 0.177, 21.832], [6.401, 10.052, 15.746], [9.969, 5.431, 22.318], [7.856, 0.8, 16.27], [7.319, 5.552, 16.612], [6.739, 4.508, 12.564], [7.976, 7.448, 18.84], [4.606, 4.99, 12.429], [10.046, 2.571, 15.235], [5.52, 6.447, 15.746], [4.198, 2.551, 14.911], [2.115, 3.015, 14.941], [3.496, 5.586, 18.286], [8.839, 1.671, 17.983], [2.156, 4.239, 12.134], [0.555, 3.965, 13.706], [0.996, 10.181, 12.903], [4.056, 2.64, 12.593], [2.04, 8.349, 14.402], [10.086, 1.842, 20.188], [2.221, 9.242, 16.795], [8.57, 1.333, 14.222], [5.16, 7.203, 17.953], [1.796, 5.163, 19.396]]}, "structure_after_r2SCAN": {"cell_angstrom": [10.5, 10.5, 29.0], "elements": "O O O O Si O Si O O O O O Si O O Si Si Si O Si Si O O O Si O Si O O Si O O O Si O O O O O Si Si O O Si O O O O O Si Si O O O O O O Si Si O Si O O O Si Si O O Si O O Si O O Hf Hf O O O O O O O O O Hf Hf O Hf O Hf Hf Hf Hf O O Hf O Hf O O O O O O O O Hf Hf O Hf Hf Hf O O O Hf O O O O O O Hf O Hf O O O O O O Hf Hf O O O Hf O O O O Hf Hf O O O O Ho O Ho Ce O Ho Ho O Ho Ce O O O O Ho O O", "tags": "101100001101111010111001000011101101111100010001011101000000111001010010112112121122211212111222212212111212222211222221211211111212212111122212111111111111111111111", "positions_angstrom": [[5.181, 9.875, 11.78], [8.443, 6.073, 7.696], [4.553, 7.904, 10.163], [8.316, 7.854, 12.503], [9.724, 2.888, 8.177], [2.887, 0.908, 7.881], [4.263, 3.494, 6.849], [10.034, 6.24, 5.686], [0.89, 9.058, 9.971], [2.726, 8.848, 11.678], [4.219, 4.968, 6.182], [9.406, 6.716, 10.127], [3.527, 1.813, 9.113], [2.256, 6.687, 10.186], [1.24, 2.008, 12.484], [7.697, 0.242, 5.707], [2.794, 9.619, 15.072], [8.454, 5.959, 6.062], [7.036, 1.325, 11.08], [2.453, 2.864, 11.784], [4.381, 8.45, 11.691], [3.634, 6.554, 8.044], [2.22, 6.694, 5.88], [5.568, 1.293, 14.457], [1.938, 1.7, 6.795], [7.77, 4.581, 5.472], [6.352, 8.117, 5.966], [4.83, 7.526, 5.822], [9.188, 5.395, 12.282], [5.889, 0.265, 10.608], [7.802, 4.75, 10.078], [3.028, 2.708, 6.093], [8.928, 8.901, 8.888], [8.911, 5.509, 9.14], [8.655, 2.882, 6.99], [9.157, 1.953, 9.412], [4.655, 7.327, 12.805], [4.526, 5.285, 10.243], [9.481, 0.533, 11.715], [8.638, 1.622, 10.905], [7.491, 9.409, 8.35], [9.236, 10.458, 5.263], [0.541, 7.594, 7.78], [1.608, 7.921, 10.918], [6.641, 9.567, 5.234], [3.904, 3.24, 8.442], [10.012, 4.357, 8.812], [6.675, 9.748, 9.662], [6.643, 8.289, 7.549], [3.819, 6.536, 9.624], [7.95, 4.431, 11.675], [6.847, 8.282, 14.946], [7.672, 0.173, 7.341], [9.586, 8.343, 14.739], [0.144, 10.117, 7.548], [0.609, 8.67, 5.379], [5.844, 3.1, 6.678], [0.024, 8.908, 8.628], [0.727, 7.261, 6.18], [7.322, 1.73, 5.154], [9.415, 6.942, 11.758], [2.499, 2.15, 10.308], [0.422, 7.551, 11.989], [1.306, 0.767, 5.623], [0.179, 10.134, 5.918], [8.185, 8.582, 14.024], [0.671, 2.4, 7.596], [8.738, 2.975, 11.906], [3.73, 6.478, 6.446], [7.495, 7.1, 5.42], [4.791, 1.042, 9.73], [7.357, 3.101, 6.061], [5.046, 9.293, 19.694], [4.324, 3.937, 17.865], [7.17, 7.573, 23.07], [0.189, 4.147, 19.356], [-0.128, 0.43, 14.395], [8.318, 2.323, 23.497], [4.645, 5.867, 19.835], [8.644, 4.074, 21.684], [6.845, 2.583, 18.685], [-0.185, 7.183, 17.392], [3.067, 5.819, 23.495], [0.67, 4.07, 21.492], [0.631, 9.322, 23.45], [6.246, 0.63, 19.292], [1.029, 1.66, 15.592], [8.319, 9.321, 23.498], [5.749, 4.074, 19.353], [5.918, 4.075, 21.485], [0.826, 7.44, 15.586], [0.654, 0.662, 19.31], [0.58, 7.455, 19.27], [7.17, 4.073, 23.071], [3.073, 9.326, 23.494], [5.877, 9.324, 23.439], [4.509, 9.325, 21.964], [0.365, 5.874, 14.684], [9.761, 9.323, 21.975], [3.072, 2.323, 23.493], [2.632, 10.764, 18.918], [3.389, 4.073, 21.676], [7.998, 10.778, 18.795], [4.62, 4.875, 14.579], [-0.092, 9.347, 19.733], [3.394, 7.574, 21.684], [4.34, 9.249, 15.448], [4.509, 2.325, 21.964], [7.173, 0.572, 23.071], [0.628, 2.324, 23.452], [9.761, 2.324, 21.976], [1.923, 4.072, 23.074], [3.356, 2.14, 18.371], [7.069, 5.504, 19.076], [8.642, 7.576, 21.679], [5.873, 5.824, 23.442], [1.923, 7.573, 23.075], [5.92, 7.572, 21.483], [0.672, 7.576, 21.49], [9.41, 4.222, 17.826], [3.393, 0.576, 21.677], [1.719, 2.752, 19.115], [2.463, 7.969, 18.805], [1.928, 0.573, 23.076], [2.943, 1.787, 16.503], [6.084, 7.432, 19.329], [7.711, 10.125, 13.788], [5.23, 10.786, 17.496], [4.703, 2.217, 19.899], [0.625, 5.827, 23.443], [2.544, 0.554, 14.313], [8.315, 5.826, 23.494], [4.506, 5.823, 21.966], [3.661, 9.264, 17.863], [5.877, 2.326, 23.438], [0.205, 1.192, 17.393], [9.757, 5.941, 19.892], [8.394, 6.112, 17.617], [2.749, 6.846, 16.096], [8.646, 0.573, 21.685], [0.671, 0.572, 21.495], [5.92, 0.572, 21.485], [6.252, 10.338, 15.505], [9.757, 5.826, 21.97], [7.706, 1.12, 15.975], [7.054, 5.894, 16.271], [6.619, 4.509, 12.481], [7.725, 7.841, 18.435], [4.529, 5.057, 12.341], [9.912, 2.828, 15.024], [5.256, 6.84, 15.387], [4.087, 2.831, 14.842], [1.976, 3.302, 14.798], [3.294, 5.96, 17.966], [8.658, 2.067, 17.647], [2.034, 4.414, 11.971], [0.439, 4.193, 13.549], [0.882, 10.364, 12.729], [3.909, 2.823, 12.52], [1.863, 8.658, 14.158], [9.848, 2.236, 19.835], [2.062, 9.609, 16.524], [8.469, 1.584, 14.004], [4.933, 7.56, 17.624], [1.548, 5.538, 18.99]]}, "notes_on_the_results": {"known_limit": "Where our DFT code holds a lanthanide's 4f shell in the core, it uses pslibrary's PAW files with an added f projector. That projector was set by agreement with VASP, so a repeat in VASP isn't wholly independent. "}, "run_times": ["melt and quench of 2 cells with the learned potential PET-MAD, 64 runs (165 atoms): 2,097 to 5,542 s each on 4 vCPUs (AMD EPYC, Intel Xeon).", "r²SCAN relaxation in our DFT code, 128 runs (165 atoms): 341 to 6,477 s each on 16 vCPUs (AMD EPYC, Intel Xeon).", "HSE06 single point in our DFT code, 4 runs (165 atoms): 601 to 777 s each on 16 vCPUs (AMD EPYC)."]}